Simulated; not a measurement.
{"formula": "Ti3Co", "space_group": "Cmcm", "property": "altermagnetism and spin splitting", "method": {"name": "r²SCAN", "program": "dft", "known_error": "Its classing of a given order agreed with a second analysis for all 137 antiferromagnets in our tests, so it is as sure as the calculated order and structure."}, "notes": ["The remaining notes are on the crystal's structure and ground state.", "r²SCAN puts the magnetic metals Cr, Fe and Co too low in energy beside many of their compounds, so one that has been made can seem unstable, most of all where that element is among its competing phases.", "r²SCAN can give a metal moments that are too large, or that the real one lacks, and can choose the wrong order."], "caution": "The crystal's structure or ground state is in some doubt; see the notes after the results.", "structure": {"cell": {"a": 2.901, "b": 9.992, "c": 8.476}, "sites": [["Ti", "4c", 0, 0.0745, 0.25], ["Ti", "8f", 0, 0.3693, 0.0522], ["Co", "4c", 0, 0.7718, 0.25]], "relaxed_in": "r²SCAN", "starting_structure": "a calculated one from the Alexandria database"}, "values": {"is_altermagnet": false, "largest_spin_moment_within_a_sphere_μB": 0.59}, "ground_state": {"method": "r²SCAN", "program": "dft", "energy_above_hull_meV_per_atom": 66, "magnetic_order": "antiferromagnetic", "kind_of_order_is_decided_in_this_method": false}, "notes_on_the_results": {"notes": ["In the calculated order, spins are parallel out to 4.50 Å, and opposed in all of the Co–Co pairs at 5.20 Å and in none at 5.80 Å. The real crystal's pattern can be another.", "It isn't an altermagnet, since a translation takes one spin's atoms to the other's, which makes the two spins' bands the same at every k-point. None of the orders that were searched is one.", "The remaining notes are on the crystal's structure and ground state.", "The magnetic order is undecided, since the lowest states are too close to rank with confidence."]}}